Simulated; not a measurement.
{"formula": "Tl3BiCl6", "space_group": "P4_2/m", "property": "surface energy and band edges", "of": {"face": "(1 1 0)", "termination": "half a plane of Tl, with Cl at 0.85 Å beneath it as cut"}, "method": {"name": "r²SCAN+rVV10 on a slab, with HSE06 for the band edges that are marked so", "program": "dft", "known_error": "In our tests on ten faces, ionisation energies were on average 0.4 eV off in HSE06 and 0.8 in r²SCAN, and up to 1.1 and 1.7 too low (MgO), and seven faces' affinities 0.3 and 0.4 eV off on average, and up to 0.9 and 1.2; the surface energy is untested."}, "notes": ["The cut leaves half of one plane on each side, and a face that ends in a whole plane can have very different values.", "The slab is bare and stoichiometric. A learned potential (PET-OMat) chose its cut and starting positions, from which r²SCAN+rVV10 relaxed it, with its middle held. A reconstruction may have been missed.", "The remaining notes are on the crystal's structure and ground state.", "Without spin–orbit coupling, the gap in r²SCAN+rVV10 of a compound of Pb, Bi or Po can be far wider than the real one, as it is in PbTe and Bi₂Te₃.", "With spin–orbit coupling a gap in r²SCAN+rVV10 is usually too narrow, so it needn't be nearer the real one than the gap without."], "values": {"surface_energy_J_per_m2": 0.23, "ionisation_energy_eV": 6.24, "electron_affinity_eV": 3.14, "ionisation_energy_hse06_eV": 6.49, "electron_affinity_hse06_eV": 2.97, "gap_at_face_eV": 3.11, "tensile_surface_stress_averaged_over_directions_N_per_m": 0.1, "outer_atoms_move_out_from_slab_middle_A": {"Tl": -0.26}}, "structure": {"cell": {"a": 8.875, "c": 7.368}, "sites": [["Tl", "2a", 0, 0, 0], ["Tl", "4j", 0.4166, 0.2327, 0], ["Bi", "2c", 0, 0.5, 0], ["Cl", "4j", 0.2982, 0.5659, 0], ["Cl", "8k", 0.0676, 0.294, 0.2573]], "relaxed_in": "r²SCAN+rVV10", "starting_structure": "a calculated one from the Materials Project", "slab": {"atoms": 120, "thickness_A": 18.8, "surface_cell": {"a": 12.55, "b": 14.74, "gamma": 90.0}}}, "ground_state": {"method": "r²SCAN+rVV10", "program": "dft", "energy_above_hull_meV_per_atom": 11, "magnetic_order": "none"}, "notes_on_the_results": {"notes": ["The cut breaks 13.0 Tl–Cl (3.10 to 3.28 Å) bonds per nm², besides 4.3 Tl–Cl (3.67 Å) contacts, for the two new faces together.", "The values leave out spin–orbit coupling, which takes the crystal's gap from 3.11 to 2.44 eV, and can move both band edges.", "Another cut of this face gives 0.22 J/m², as the mean of its two sides."]}, "run_times": {"this_property": ["The learned potential PET-OMat, first guess at the structure, which DFT may not use (20 atoms): 11 s on 4 vCPUs (AMD EPYC).", "The learned potential PET-OMat, screening and relaxations of candidate slabs, 3 runs (at most 128 atoms): from 97 s (1 face) to 12 min (13 faces) on 16 vCPUs (AMD EPYC), summing to 17 min.", "r²SCAN+rVV10 single point, 14 runs: from 9 s (40 atoms, 16 k-points) to 1.8 min (120 atoms, 4 k-points, cell with vacuum) on 16 vCPUs (AMD EPYC), summing to 8.1 min.", "r²SCAN+rVV10 single point, 4 runs: from 12 s (20 atoms, 24 k-points) to 23 s (40 atoms, 4 k-points, cell with vacuum) on 4 vCPUs (AMD EPYC), summing to 70 s.", "r²SCAN+rVV10 relaxation in a fixed cell, 9 runs (cell with vacuum): from 25 s (40 atoms, 4 k-points, 6 steps) to 4.4 min (120 atoms, 4 k-points, 9 steps) on 16 vCPUs (AMD EPYC), summing to 12 min.", "r²SCAN+rVV10 single point with band energies, 4 runs (cell with vacuum): from 47 s (60 atoms, 9 k-points, bands at 11 k-points) to 4.6 min (120 atoms, 4 k-points, bands at 12 k-points) on 16 vCPUs (AMD EPYC), summing to 9.9 min.", "r²SCAN+rVV10 single point with band energies (20 atoms, 3×3×3 k-mesh, bands at 1 k-point): 11 s on 4 vCPUs (AMD EPYC).", "HSE06 single point with band energies (20 atoms, 3×3×3 k-mesh, bands at 3 k-points): 24 s on 16 vCPUs (AMD EPYC).", "HSE06 single point, 4 runs (cell with vacuum): from 31 s (40 atoms, 2 k-points) to 3.3 min (80 atoms, 2 k-points) on 16 vCPUs (AMD EPYC), summing to 6.1 min.", "Together these used 14 vCPU-hours.", "These runs were for 5 cuts of its faces together."]}}